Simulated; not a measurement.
{"formula": "Ni", "space_group": "I4/mmm", "property": "orbital make-up of the electronic states", "method": {"name": "r²SCAN, with Löwdin's projections of the states", "program": "our DFT code", "known_error": "In our tests on 61 crystals, our DFT code and VASP agreed within 0.05 eV on a centre and 1 point on a share nine times in ten, but another choice of orbitals often changes a share by 10 to 60% of itself, and typically moves a centre by 0.1 eV, or by 0.3 for an early metal's d and 0.7 for a metal's p."}, "notes": ["Our DFT code projects the states on free atoms' orbitals, made orthogonal by Löwdin's method, and our own script averages over energy, so counts and shares are approximate.", "A shell's centre is the mean energy of the middle 80% of its filled states, over all its element's atoms, and its marks are the means around their 10% and 90% points. Its count includes its share of the bonds, so a formally empty shell has one too.", "Energies are from the Fermi level, and states are counted down to −12 eV. A shell may have gaps between its marks, so its centre is a mean and needn't be a level. Weight in a distant band can pull a mark far out, and the centre too.", "Densities of states are of both spins, and are converged to about 5%, except beside narrow peaks and in dips. Those at the Fermi level are averaged over about 0.1 eV, so beside a steep edge they take in its tail.", "The rest of the states lies in shells that aren't named, such as most elements' outer s, or in no orbital, as between the atoms. Most metals' empty p shells aren't projected on, so their neighbours' counts and shares take in part of that weight.", "The remaining notes are on the crystal's structure and ground state.", "r²SCAN can give a metal moments that are too large, or that the real one lacks, and can choose the wrong order."], "structure": {"cell": {"a": 2.92, "c": 2.491}, "sites": [["Ni", "2a", 0, 0, 0]], "relaxed_in": "r²SCAN", "starting_structure": "a calculated one from the Alexandria database"}, "values": {"filled_shells": {"Ni 3d": {"electrons_per_atom": 8.8, "centre_eV": -2.21, "lower_mark_eV": -4.2, "upper_mark_eV": -0.6}}, "states_at_the_fermi_level_per_eV_per_atom": 1.02, "mean_states_per_eV_per_atom_in_ranges_from_the_fermi_level": {"−1.5 to 0 eV": 2.2, "−0.3 to 0 eV": 0.99, "0 to 0.3 eV": 1.11, "0 to 1.5 eV": 0.67}, "shares_at_the_fermi_level_percent": {"Ni 3d": 91, "the rest": 9}, "states_at_the_fermi_level_per_eV_per_atom_of_its_element": {"Ni 3d": 0.93}}, "ground_state": {"method": "r²SCAN", "program": "our DFT code", "energy_above_hull_meV_per_atom": 90, "magnetic_order": "ferromagnetic"}, "notes_on_the_results": {"notes": ["Within 1.5 eV of the Fermi level the density of states, per eV and atom and averaged over about 0.1 eV, is highest (3.27) at −0.70 eV. Within 1.5 eV of the Fermi level it is lowest (0.30) at the upper end of that range.", "The remaining notes are on the crystal's structure and ground state.", "The crystal lies 90 meV per atom above another structure of this formula, a measured one (COD 9013024) in space group Fm-3m."]}, "run_times": {"this_property": ["Our DFT code, r²SCAN single point with density of states (1 atom, 18×18×18 k-mesh, 34×34×34 k-mesh for the density of states, spin-polarised): 48 s on 4 vCPUs (Intel Xeon)."]}}